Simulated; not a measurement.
{"formula": "Sr2CuFeO3S", "space_group": "P4/nmm", "property": "magnetic ground state among collinear orders", "method": {"name": "r²SCAN", "program": "dft", "known_error": "On insulators without a U in our tests, it told rightly whether a magnet has a net moment or is an antiferromagnet in 124 of 135, missed measured ordered moments by 0.4 μB on average, and gave an order to 9 of 22 that really have none."}, "notes": ["The moments are spins alone, and a site's is that within a sphere whose radius is about 0.4 of its atom's shortest bond.", "A label such as O1 counts that element's sites, in the structure's order."], "caution": "Some of these results are doubtful; see the notes after them.", "structure": {"origin_choice": 2, "cell": {"a": 3.883, "c": 15.687}, "sites": [["Sr", "2c", 0.25, 0.25, 0.1841], ["Sr", "2c", 0.25, 0.25, 0.4117], ["Cu", "2a", 0.75, 0.25, 0], ["Fe", "2c", 0.25, 0.25, 0.6898], ["O", "2c", 0.25, 0.25, 0.5688], ["O", "4f", 0.75, 0.25, 0.2883], ["S", "2c", 0.25, 0.25, 0.9102]], "relaxed_in": "r²SCAN", "starting_structure": "a calculated one from the Materials Project"}, "values": {"magnetic_order": "antiferromagnetic", "kind_of_order_is_decided_in_this_method": true, "net_moment_μB_per_formula_unit": 0.0, "site_moments_μB": {"Fe": [3.61, -3.61], "O1": [0.2, -0.2]}, "list_of_orders": [{"order": "the ground state's order (spins opposed in all of the Fe–Fe pairs at 3.90 Å, half at 6.56 Å and half at 10.05 Å)", "energy_meV_per_magnetic_atom": -254}, {"order": "spins opposed in half of the Fe–Fe pairs at 3.90 Å, half at 6.56 Å and half at 10.05 Å", "energy_meV_per_magnetic_atom": -134}, {"order": "spins opposed in none of the Fe–Fe pairs at 3.90 Å, all at 6.56 Å and all at 10.05 Å", "energy_meV_per_magnetic_atom": -2.0}, {"order": "spins opposed in none of the Fe–Fe pairs at 3.90 Å, all at 6.56 Å and none at 10.05 Å", "energy_meV_per_magnetic_atom": -1.8}, {"order": "parallel spins", "energy_meV_per_magnetic_atom": 0}]}, "ground_state": {"method": "r²SCAN", "program": "dft", "energy_above_hull_meV_per_atom": 0}, "notes_on_the_results": {"notes": ["By their coarse meshes of k-points, the list's energies can be several meV off.", "Spins are opposed in all of the Fe–Fe pairs at 3.88 Å and in none at 5.49 Å. The spins form alternating (110) layers, 2.7 Å apart. The pairs that O bridges at over 140° are Fe–O–Fe at 3.88 Å (160°), all opposed.", "This is the lowest state found from seven collinear starts. The list's distances and energies, per Fe, are from rougher runs with fewer k-points, on the structure relaxed from parallel spins. With the two compared states relaxed and with the full k-points, this state lies 260 meV per Fe below parallel spins. The list leaves out further states, from −0.2 up. In the list, the states at −2.0, −1.8 and 0 are metals.", "Without a U, the gap in r²SCAN of a compound with moments on an open d shell can be several times too narrow."]}}